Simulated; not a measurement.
{"formula": "MgCdSn2As4", "space_group": "I-4", "property": "point defect", "of": {"defect": "Yb on Cd's site"}, "method": {"name": "r²SCAN+rVV10 supercell at one k-point, searched from several starting structures in PBEsol, corrected for its size, and set against HSE06's band edges", "program": "VASP 6.6.1, with our DFT code for the band edges and the permittivity, and pydefect 0.10.1 for the correction", "known_error": "Levels of a 4f shell weren't checked against measurement, but in r²SCAN Eu's lay 1.1 and 2.9 eV nearer the valence band, in two crystals, than an empirical model of spectra puts them; formation energies were 0.5 eV off for Schottky and Frenkel pairs, nearly all in halides, and a like calculation of neutral oxygen vacancies was 0.8 eV off."}, "notes": ["Charges from +2 to −2 were calculated, in a supercell of 48 atoms whose images lie 11.3 Å apart. There, at one mean-value k-point, away from Γ, VASP relaxed 17 defect structures with PBEsol, and then, with r²SCAN+rVV10, the best at each charge that the defect held. A relaxation stops, often at its first step in the second functional, once it is predicted to gain under 4 meV more in the first or 8 meV in the second, and that gain is counted. One that runs out of steps may have up to 50 meV left. The size correction (after Kumagai and Oba) uses a static permittivity of 13.8 to 14.3 by axis.", "An electron that might trap itself beside it wasn't sought. Only the nearest neighbours are listed, so longer bonds may be left out."], "caution": "Some of these results are doubtful; see the notes after them.", "values": {"stable_charges": null, "transition_levels": null, "formation_energy_with_fermi_level_at_valence_band_top_eV": null, "formation_energy_with_fermi_level_in_mid_gap_eV": null}, "structure": {"cell": {"a": 6.094, "c": 11.909}, "sites": [["Mg", "2a", 0, 0, 0], ["Cd", "2c", 0, 0.5, 0.25], ["Sn", "2b", 0, 0, 0.5], ["Sn", "2d", 0, 0.5, 0.75], ["As", "8g", 0.2469, 0.2521, 0.8765]], "relaxed_in": "r²SCAN+rVV10", "starting_structure": "a calculated one from the Open Quantum Materials Database"}, "ground_state": {"method": "r²SCAN+rVV10", "program": "our DFT code", "energy_above_hull_meV_per_atom": 0, "magnetic_order": "none"}, "notes_on_the_results": {"notes": ["The band edges are HSE06's, by our DFT code, 0.8 eV apart. Aligned by the mean electrostatic potential, HSE06's valence-band top lies 0.16 eV below r²SCAN+rVV10's, and its conduction-band bottom 0.15 eV above r²SCAN+rVV10's, whose gap is 0.53 eV with the supercell's settings. These values leave out spin–orbit coupling, which narrows the ground state's gap by 0.08 eV. Unless it is said below, a deep level stays put while those edges move, so its depth changes by that edge's shift.", "The defect's levels aren't settled, since at a charge of +2 and −2 a run didn't finish or didn't settle.", "The study goes on without counting those runs of the defect, so none of the numbers below is settled. As the Fermi level rises through the gap, the defect's charge goes from +1 to 0. (+1/0) isn't settled: at a charge of 0, a further electron may well be held like the one before it, but this method can't show by how much. It isn't known whether the defect can turn negative.", "At a charge of 0, it has 4 As at 2.78 Å, where Cd had 4 As at 2.65 Å. At a charge of +1 the defect has the trapped hole. 100% of its orbital is on one Yb. The Yb's 4 bonds to As, of 2.78 Å, lengthen by 0.01 Å.", "Formation energy, not settled: 0.36 eV with the Fermi level in mid-gap (−0.06 eV at the valence-band top and 0.78 eV or less at the conduction-band bottom), under the conditions of growth that favour the defect most, with chemical potentials, counted from the elements at 0 K, of −2.81 eV for Yb and −0.49 eV for Cd, in equilibrium with solid CdSnAs₂ from the Materials Project, solid SnAs from the Materials Project and solid YbAs from the Materials Project. Where the energy is below zero, the defect would form until it had moved the Fermi level.", "At a charge of +2 and −2 at least one starting structure didn't settle, or rearranged the whole cell, and is left out. Where Yb has a partly filled d or f shell, its levels are less sure, since r²SCAN misplaces such a shell. Spin–orbit coupling is left out, though it is strong in the f shell of Yb.", "These further numbers aren't settled. By r²SCAN+rVV10's own states, at +2, +1, 0 and −2, without the trapped one, (+1/0) lies 0.37 eV above the valence-band top.", "The remaining notes are on the crystal's structure and ground state.", "At its size, the gap in r²SCAN+rVV10 is typically 20 to 40% too narrow, by our tests, and can be under half the real one."]}, "run_times": {"this_property": ["Our DFT code, r²SCAN single point, 2 runs (8 atoms): 11 s (4×4×4 k-mesh) and 19 s (200 k-points) on 4 vCPUs (AMD EPYC).", "Our DFT code, r²SCAN single point with band energies, 3 runs (8 atoms, 5×5×5 k-mesh): from 12 s (bands at 3 k-points) to 30 s (bands at 97 k-points) on 4 vCPUs (AMD EPYC), summing to 56 s.", "Our DFT code, HSE06 single point (8 atoms, 75 k-points): 43 s on 16 vCPUs (AMD EPYC).", "Our DFT code, r²SCAN DFPT Γ-point phonons, permittivity and Born charges with their ground state (8 atoms, 200 k-points, further k-points of its own for the field's response): 2.8 min on 16 vCPUs (AMD EPYC).", "pydefect, finite-size charge corrections, 20 runs: 2 to 4 s each on 4 vCPUs, summing to 52 s.", "Its runs, timed or not, include those on the perfect crystal, and any on an element, but not those behind its hull of competing phases."]}}